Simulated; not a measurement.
{"formula": "C12H26N8O10Pt", "space_group": "P-1", "property": "electric field gradients and quadrupole couplings", "method": {"name": "r²SCAN+rVV10", "program": "dft", "known_error": "In our tests on 74 crystals, 83 quadrupole couplings of various elements lay typically 10% from the measured ones, and within 25% four times in five, though small ones can be far off."}, "notes": ["The gradients are for atoms at rest. Vzz is the tensor's principal value of largest size. A coupling is the size of eQVzz/h, for the isotope's tabulated quadrupole moment Q (Stone, IAEA, INDC(NDS)-0833, 2021). A site's number counts its element's sites in the structure's order.", "Spin–orbit coupling is left out, which can move the gradients at and beside Pt. In our tests it moved some heavy elements' by next to nothing, and Bi's in Bi₂Se₃ by over half.", "Our tests had no ²H, and no ¹⁴N in a molecule. Where water or a CH₃, NH₃ or NH₄ group turns, a measured coupling is an average, and can be far smaller.", "The remaining notes are on the crystal's structure and ground state.", "In a crystal of molecules, the gap in r²SCAN+rVV10 was typically 35 to 45% narrower than by G₀W₀ in our tests.", "With spin–orbit coupling a gap in r²SCAN+rVV10 is usually too narrow, so it needn't be nearer the real one than the gap without."], "caution": "Some of these results are doubtful; see the notes after them.", "values": {"sites": {"Pt": {"Vzz_1e21_V_per_m2": null}, "C1": {"Vzz_1e21_V_per_m2": 1.21, "asymmetry": 0.15}, "C2": {"Vzz_1e21_V_per_m2": 4.38, "asymmetry": 0.37}, "C3": {"Vzz_1e21_V_per_m2": 3.91, "asymmetry": 0.89}, "C4": {"Vzz_1e21_V_per_m2": 1.22, "asymmetry": 0.44}, "C5": {"Vzz_1e21_V_per_m2": 2.48, "asymmetry": 0.81}, "C6": {"Vzz_1e21_V_per_m2": 0.79, "asymmetry": 0.61}, "O1": {"Vzz_1e21_V_per_m2": 21.7, "asymmetry": 0.7, "isotope": "17O", "quadrupole_coupling_size_MHz": 13.5, "highest_NQR_line_MHz": 3.74}, "O2": {"Vzz_1e21_V_per_m2": -13.1, "asymmetry": 0.3, "isotope": "17O", "quadrupole_coupling_size_MHz": 8.11, "highest_NQR_line_MHz": 2.39}, "O3": {"Vzz_1e21_V_per_m2": -12.6, "asymmetry": 0.73, "isotope": "17O", "quadrupole_coupling_size_MHz": 7.78, "highest_NQR_line_MHz": 2.15}, "O4": {"Vzz_1e21_V_per_m2": 21.5, "asymmetry": 0.73, "isotope": "17O", "quadrupole_coupling_size_MHz": 13.3, "highest_NQR_line_MHz": 3.68}, "O5": {"Vzz_1e21_V_per_m2": 20.9, "asymmetry": 0.98, "isotope": "17O", "quadrupole_coupling_size_MHz": 12.9, "highest_NQR_line_MHz": 3.44}, "N1": {"Vzz_1e21_V_per_m2": -2.36, "asymmetry": 0.67, "Vzz_axis": "at 78° to the line to its nearest atom, an H", "isotope": "14N", "quadrupole_coupling_size_MHz": 1.16, "highest_NQR_line_MHz": 1.07}, "N2": {"Vzz_1e21_V_per_m2": -7.22, "asymmetry": 0.29, "Vzz_axis": "at 57° to its shortest bond (to C)", "isotope": "14N", "quadrupole_coupling_size_MHz": 3.57, "highest_NQR_line_MHz": 2.93}, "N3": {"Vzz_1e21_V_per_m2": -3.68, "asymmetry": 0.89, "Vzz_axis": "at 89° to the line to its nearest atom, an H", "isotope": "14N", "quadrupole_coupling_size_MHz": 1.82, "highest_NQR_line_MHz": 1.77}, "N4": {"Vzz_1e21_V_per_m2": 0.34, "asymmetry": 0.65, "Vzz_axis": "at 82° to its shortest bond (to O)", "isotope": "14N", "quadrupole_coupling_size_MHz": 0.167, "highest_NQR_line_MHz": 0.152}, "H1": {"Vzz_1e21_V_per_m2": 2.71, "asymmetry": 0.05, "isotope": "2H", "quadrupole_coupling_size_MHz": 0.188, "highest_NQR_line_MHz": 0.143}, "H2": {"Vzz_1e21_V_per_m2": 3.17, "asymmetry": 0.04, "isotope": "2H", "quadrupole_coupling_size_MHz": 0.219, "highest_NQR_line_MHz": 0.166}, "H3": {"Vzz_1e21_V_per_m2": 2.7, "asymmetry": 0.04, "isotope": "2H", "quadrupole_coupling_size_MHz": 0.186, "highest_NQR_line_MHz": 0.142}, "H4": {"Vzz_1e21_V_per_m2": 2.81, "asymmetry": 0.1, "isotope": "2H", "quadrupole_coupling_size_MHz": 0.194, "highest_NQR_line_MHz": 0.151}, "H5": {"Vzz_1e21_V_per_m2": 3.51, "asymmetry": 0.03, "isotope": "2H", "quadrupole_coupling_size_MHz": 0.243, "highest_NQR_line_MHz": 0.184}, "H6": {"Vzz_1e21_V_per_m2": 2.76, "asymmetry": 0.03, "isotope": "2H", "quadrupole_coupling_size_MHz": 0.191, "highest_NQR_line_MHz": 0.145}, "H7": {"Vzz_1e21_V_per_m2": 2.71, "asymmetry": 0.15, "isotope": "2H", "quadrupole_coupling_size_MHz": 0.187, "highest_NQR_line_MHz": 0.147}, "H8": {"Vzz_1e21_V_per_m2": 2.82, "asymmetry": 0.04, "isotope": "2H", "quadrupole_coupling_size_MHz": 0.195, "highest_NQR_line_MHz": 0.148}, "H9": {"Vzz_1e21_V_per_m2": 2.72, "asymmetry": 0.06, "isotope": "2H", "quadrupole_coupling_size_MHz": 0.188, "highest_NQR_line_MHz": 0.144}, "H10": {"Vzz_1e21_V_per_m2": 2.79, "asymmetry": 0.04, "isotope": "2H", "quadrupole_coupling_size_MHz": 0.193, "highest_NQR_line_MHz": 0.146}, "H11": {"Vzz_1e21_V_per_m2": 2.71, "asymmetry": 0.04, "isotope": "2H", "quadrupole_coupling_size_MHz": 0.187, "highest_NQR_line_MHz": 0.142}, "H12": {"Vzz_1e21_V_per_m2": 2.98, "asymmetry": 0.13, "isotope": "2H", "quadrupole_coupling_size_MHz": 0.206, "highest_NQR_line_MHz": 0.161}, "H13": {"Vzz_1e21_V_per_m2": 2.17, "asymmetry": 0.23, "isotope": "2H", "quadrupole_coupling_size_MHz": 0.15, "highest_NQR_line_MHz": 0.121}}}, "structure": {"cell": {"a": 7.303, "b": 7.386, "c": 10.587, "alpha": 69.54, "beta": 73.81, "gamma": 73.94}, "sites": [["Pt", "1a", 0, 0, 0], ["C", "2i", 0.0223, 0.7434, 0.6212], ["C", "2i", 0.0764, 0.7037, 0.4942], ["C", "2i", 0.1647, 0.1585, 0.3423], ["C", "2i", 0.2401, 0.1007, 0.2135], ["C", "2i", 0.2294, 0.148, 0.5553], ["C", "2i", 0.2786, 0.6026, 0.4487], ["O", "2i", 0.2869, 0.5869, 0.8649], ["O", "2i", 0.2866, 0.8892, 0.9451], ["O", "2i", 0.3494, 0.0977, 0.6311], ["O", "2i", 0.4608, 0.2914, 0.8844], ["O", "2i", 0.4023, 0.4667, 0.1447], ["N", "2i", -0.0499, 0.7331, 0.1336], ["N", "2i", 0.0449, 0.2439, 0.5913], ["N", "2i", 0.2851, 0.1078, 0.4303], ["N", "2i", 0.4506, 0.4711, 0.8679], ["H", "2i", 0.041, 0.2748, 0.7687], ["H", "2i", 0.1866, 0.2822, 0.8624], ["H", "2i", 0.1631, -0.0096, 0.2172], ["H", "2i", 0.1241, 0.6997, 0.6888], ["H", "2i", 0.0481, 0.618, 0.1066], ["H", "2i", 0.2845, 0.5376, 0.3694], ["H", "2i", 0.3002, 0.7826, 0.9035], ["H", "2i", 0.2108, 0.2273, 0.1249], ["H", "2i", 0.3958, 0.0405, 0.1987], ["H", "2i", 0.3327, 0.4898, 0.536], ["H", "2i", 0.3752, 0.7091, 0.4052], ["H", "2i", 0.3583, 0.8289, 1.0217], ["H", "2i", 0.4282, 0.0331, 0.4055]], "relaxed_in": "r²SCAN+rVV10", "starting_structure": "a measured one from the Crystallography Open Database"}, "ground_state": {"method": "r²SCAN+rVV10", "program": "dft", "energy_above_hull_meV_per_atom": 275, "magnetic_order": "none"}, "notes_on_the_results": {"notes": ["In 10²¹ V/m², Vzz comes out as −28.3 (asymmetry 0.34) at Pt. That isn't given as a value, since it's what is left of large parts that cancel, on which our codes have disagreed.", "By Löwdin's projections, N1's p orbital along the axis of Vzz holds 1.55 electrons, and the two across it 1.37 each on average; N2's p orbital along the axis of Vzz holds 1.57 electrons, and the two across it 1.20 each on average; N3's p orbital along the axis of Vzz holds 1.48 electrons, and the two across it 1.27 each on average. These counts move charge from anions to cations, so they compare only between sites with like neighbours, and to about 0.03 electron. In our tests such counts followed large changes of a gradient, but not always those of about 10%.", "Where the asymmetry is near 1, Vzz's sign and axis say little.", "The remaining notes are on the crystal's structure and ground state.", "The crystal's relaxation moved far from the starting structure.", "Its volume ends 8% smaller than in the measured structure from which it began. The calculation leaves out thermal and zero-point expansion."]}, "run_times": {"this_property": ["r²SCAN+rVV10 single point with electric field gradients (57 atoms, 75 k-points): 47 s on 16 vCPUs (Intel Xeon).", "r²SCAN+rVV10 single point (57 atoms, 75 k-points): 49 s on 16 vCPUs (Intel Xeon).", "Together these used 26 vCPU-minutes."]}}